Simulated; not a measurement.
{"material": "amorphous SiO₂/largely crystalline HfO₂ with an oxide layer of Pa", "family": "dipole layers between amorphous silica and largely crystalline hafnia", "design": {"dopant": "Pa", "codopant": null, "share": 50}, "added_cations_1e14_per_cm2": {"Pa": 7.26}, "method": "Learned potentials made this structure. NEP89 quenched the two films, and PET-MAD relaxed them, and then, with every mass set to 25 u, melted the middle of the stack at 5000 K, held it at 3200 K for 4.5 ps, cooled it to 1400 K in 9 ps and then to 100 K, and relaxed it. r²SCAN at 500 eV (PAW, Γ point, dipole correction) then relaxed it for up to 12 steps, towards 0.12 eV/Å. Atoms tagged 0 stayed where the potentials put them, and those tagged 2 moved as one body. The undoped stacks' and crystalline oxides' values were calculated beforehand in the DFT code, with the same PAW files. A threshold shift is the vacuum step of a blank, which is the same stack with a layer of HfO₂, less this stack's.", "check_against_measurements": "This method missed its check: for six elements, differences between mean shifts were 0.32 V off, where 0.25 was allowed and predicting no change gives 0.44. That supports a large change's direction, and not its size. The other quantities are unchecked. No measured shift was compared for Pa.", "limits": "There is no silicon channel, gate metal or fixed charge, and the layer was put at the interface by hand. The potentials have no explicit long-range electrostatics. PET-MAD's energies favour large dipoles more than r²SCAN's do, so it probably exaggerates differences between layers. The slab's free faces can set its gap. The melt's height is fixed by an assumed volume for each oxide, which the added thickness mostly repeats.", "note": "This is one small glass. Its step scatters from glass to glass by 0.6 to 1.2 V, depending on the layer, so only the mean of many is a prediction. A state's shares are as the DFT code divides it among the atoms, and another division would give other shares.", "zero_of_the_shifts": "The blank only adds HfO₂ to HfO₂, which should shift nothing, yet its vacuum step lies 0.26 ± 0.05 V from that of the stack with no layer, for an unknown cause. So the zero of these shifts is unsure by about that much, and those from the blank were mostly more negative than the measured ones.", "threshold_shift_of_all_cells_V": {"mean": -0.263, "standard_error": 0.056, "cells": 127, "mean_from_the_stack_with_no_layer": 0.001}, "r2SCAN": {"vacuum_step_hafnia_less_silica_eV": -1.767, "slab_gap_eV": 2.927, "highest_filled_state_shares": {"O": 0.88, "Si": 0.02, "Hf": 0.01, "Pa": 0.1}, "lowest_empty_state_shares": {"O": 0.12, "Si": 0.0, "Hf": 0.01, "Pa": 0.87}, "threshold_shift_V": -0.074, "largest_force_left_eV_per_angstrom": 0.115, "dopants": {"Pa": {"effective_coordination_number": 5.25, "oxygen_bond_angstrom": 2.169, "share_of_its_oxygens_on_Si": 0.38, "share_of_its_oxygens_on_Hf": 0.5}}, "Si_O_Si_bridges": 40, "oxygens_on_one_Si": 16, "O_O_bonds": 0}, "structure_from_the_learned_potentials": {"cell_angstrom": [10.5, 10.5, 30.0], "elements": "O Si O Si O O Si Si O Si O Si O O O O Si O O O O Si Si O O O Si O O O O O Si O O O O Si O O O O Si O O Si Si Si O O O Si O O Si O O O O O O Si Si O O O O O Si Si Si Si O Hf O O Hf O O O Hf Hf O O O Hf O Hf O Hf O O Hf O O O O Hf O O O O O Hf Hf O O Hf Hf O O Hf Hf O Hf O O Hf O O O O O O O O Hf O Hf O Hf O O O O O O Hf O O O Hf Hf Hf O O O O O Pa Pa Pa O O O Pa O O O O O O O O Pa O Pa O O O Pa Pa", "tags": "0011100001111100010101111001100101010111011010111111001101100000000000111122222221121211112122221211111121212222222221211112222111221212111121111111111111111111111111111111", "positions_angstrom": [[10.264, 2.8, 5.442], [2.263, 7.018, 6.986], [9.908, 4.459, 15.03], [6.679, 9.932, 12.338], [3.663, 6.593, 10.858], [3.798, 2.827, 8.231], [10.419, 5.594, 7.482], [8.931, 3.667, 5.951], [3.517, 6.931, 5.983], [3.849, 10.029, 12.161], [4.804, 1.538, 10.107], [3.627, 2.653, 9.819], [4.082, 4.042, 10.477], [4.224, 9.645, 10.587], [2.628, 7.058, 8.567], [5.298, 7.05, 7.807], [6.586, 6.3, 8.399], [0.511, 0.309, 10.868], [7.691, 7.498, 8.464], [9.022, 6.552, 10.579], [1.378, 5.684, 6.803], [0.608, 1.931, 10.853], [6.857, 7.444, 14.09], [9.722, 2.448, 10.044], [1.044, 4.736, 16.922], [4.754, 1.205, 6.29], [3.985, 2.627, 6.627], [6.729, 10.212, 10.731], [0.219, 7.752, 18.09], [5.816, 10.239, 8.26], [1.142, 0.468, 6.072], [7.805, 6.207, 13.667], [9.658, 3.0, 8.512], [2.07, 2.347, 10.19], [2.437, 2.69, 6.078], [5.257, 10.499, 12.881], [10.167, 6.987, 8.258], [4.815, 5.427, 10.891], [1.132, 5.884, 10.623], [6.739, 8.37, 12.777], [7.506, 3.908, 5.164], [1.591, 8.417, 10.559], [5.389, 0.036, 9.847], [3.308, 9.922, 7.382], [10.491, 7.53, 15.466], [5.055, 7.336, 6.22], [0.564, 9.528, 9.94], [9.069, 7.53, 9.311], [6.077, 5.763, 9.873], [8.489, 2.272, 14.423], [9.539, 8.98, 9.801], [0.029, 3.615, 16.274], [1.452, 8.335, 6.478], [1.031, 9.946, 8.479], [2.261, 6.971, 10.146], [0.542, 2.361, 12.4], [5.306, 8.948, 5.996], [0.912, 2.312, 15.801], [5.268, 5.245, 12.436], [5.923, 6.235, 5.354], [10.247, 4.506, 8.664], [1.723, 9.815, 7.057], [6.281, 4.722, 5.926], [6.855, 5.044, 7.415], [4.933, 3.802, 5.998], [8.547, 2.899, 7.334], [9.44, 5.187, 6.261], [0.447, 2.175, 7.927], [0.943, 2.064, 6.357], [4.836, 10.209, 6.955], [8.047, 0.734, 14.575], [10.258, 6.044, 11.529], [9.113, 10.393, 15.424], [0.819, 9.312, 19.451], [0.625, 6.462, 24.772], [0.62, 8.903, 24.834], [9.374, 2.515, 24.411], [2.37, 6.511, 22.813], [4.12, 6.46, 24.771], [2.372, 1.263, 22.829], [2.371, 7.757, 24.402], [2.087, 1.155, 17.171], [2.388, 6.142, 14.536], [9.371, 9.236, 23.02], [7.407, 8.079, 15.481], [5.874, 2.515, 24.411], [4.168, 0.231, 21.102], [5.855, 1.479, 20.7], [7.891, 7.695, 20.778], [2.21, 6.548, 20.694], [5.868, 6.515, 22.813], [4.844, 8.37, 17.58], [0.624, 5.098, 23.295], [2.372, 3.981, 23.014], [7.622, 8.904, 24.836], [0.622, 3.66, 24.83], [0.648, 10.236, 17.424], [9.371, 7.759, 24.404], [4.273, 2.761, 20.39], [6.026, 0.219, 19.166], [7.565, 0.136, 21.266], [3.595, 3.223, 16.464], [2.343, 2.635, 18.643], [9.422, 6.327, 20.708], [4.122, 10.35, 23.312], [0.653, 0.006, 21.171], [9.374, 6.511, 22.817], [9.389, 1.302, 20.695], [7.623, 10.351, 23.314], [5.873, 3.986, 23.016], [7.623, 1.218, 24.788], [2.372, 2.513, 24.412], [0.622, 10.35, 23.312], [9.376, 3.981, 23.012], [7.625, 5.098, 23.293], [0.625, 1.216, 24.788], [4.12, 8.902, 24.832], [6.01, 6.506, 20.729], [4.123, 1.216, 24.787], [0.412, 7.747, 20.702], [4.123, 5.689, 21.13], [4.088, 0.614, 17.517], [0.47, 2.442, 20.558], [5.873, 9.24, 23.024], [7.625, 3.66, 24.826], [5.872, 1.267, 22.829], [5.871, 7.758, 24.402], [7.312, 5.321, 16.683], [7.399, 9.252, 19.666], [5.871, 3.521, 14.746], [4.122, 5.097, 23.295], [2.371, 9.236, 23.021], [7.597, 5.218, 21.18], [9.373, 1.262, 22.831], [2.666, 8.241, 19.595], [7.62, 6.463, 24.766], [5.876, 5.601, 18.891], [2.33, 1.678, 20.582], [0.666, 5.287, 21.204], [5.834, 2.986, 17.832], [4.121, 3.658, 24.828], [6.05, 7.012, 16.842], [1.778, 1.596, 13.787], [4.225, 9.568, 19.022], [3.304, 8.702, 12.897], [4.196, 5.712, 16.727], [2.886, 0.78, 12.368], [0.107, 7.154, 12.646], [9.159, 5.484, 18.939], [4.987, 1.776, 15.864], [4.185, 4.892, 14.372], [7.737, 4.145, 18.332], [7.751, 2.458, 20.075], [3.025, 0.858, 15.316], [5.479, 6.823, 14.76], [1.492, 8.217, 13.901], [0.944, 10.151, 13.979], [9.276, 10.164, 19.32], [5.518, 8.35, 20.154], [3.128, 3.248, 13.83], [2.341, 0.209, 19.2], [2.521, 5.578, 18.944], [2.449, 8.323, 16.09], [7.64, 8.169, 17.972], [9.437, 8.833, 16.737], [7.88, 0.21, 13.058], [4.023, 4.106, 18.461], [9.364, 3.137, 17.297], [6.658, 0.612, 15.418], [9.637, 4.694, 12.179], [1.901, 6.608, 16.818], [8.301, 4.237, 13.75]]}, "structure_after_r2SCAN": {"cell_angstrom": [10.5, 10.5, 30.0], "elements": "O Si O Si O O Si Si O Si O Si O O O O Si O O O O Si Si O O O Si O O O O O Si O O O O Si O O O O Si O O Si Si Si O O O Si O O Si O O O O O O Si Si O O O O O Si Si Si Si O Hf O O Hf O O O Hf Hf O O O Hf O Hf O Hf O O Hf O O O O Hf O O O O O Hf Hf O O Hf Hf O O Hf Hf O Hf O O Hf O O O O O O O O Hf O Hf O Hf O O O O O O Hf O O O Hf Hf Hf O O O O O Pa Pa Pa O O O Pa O O O O O O O O Pa O Pa O O O Pa Pa", "tags": "0011100001111100010101111001100101010111011010111111001101100000000000111122222221121211112122221211111121212222222221211112222111221212111121111111111111111111111111111111", "positions_angstrom": [[10.264, 2.8, 5.442], [2.263, 7.018, 6.986], [10.288, 4.584, 14.994], [6.954, 10.126, 12.244], [3.686, 6.644, 10.848], [3.798, 2.827, 8.231], [10.419, 5.594, 7.482], [8.931, 3.667, 5.951], [3.517, 6.931, 5.983], [4.149, 10.217, 12.187], [4.909, 1.622, 10.079], [3.677, 2.682, 9.816], [4.108, 4.079, 10.487], [4.465, 9.721, 10.647], [2.628, 7.058, 8.567], [5.298, 7.05, 7.807], [6.586, 6.3, 8.399], [0.578, 0.324, 10.885], [7.691, 7.498, 8.464], [9.06, 6.561, 10.6], [1.378, 5.684, 6.803], [0.667, 1.949, 10.829], [7.145, 7.625, 13.967], [9.758, 2.441, 10.048], [1.54, 4.951, 16.784], [4.754, 1.205, 6.29], [3.985, 2.627, 6.627], [6.944, 10.418, 10.644], [0.588, 7.986, 17.942], [5.816, 10.239, 8.26], [1.142, 0.468, 6.072], [8.061, 6.411, 13.454], [9.658, 3.0, 8.512], [2.119, 2.355, 10.151], [2.437, 2.69, 6.078], [5.574, 10.756, 12.849], [10.167, 6.987, 8.258], [4.831, 5.474, 10.865], [1.155, 5.914, 10.625], [6.914, 8.563, 12.682], [7.506, 3.908, 5.164], [1.67, 8.463, 10.584], [5.535, 0.142, 9.825], [3.308, 9.922, 7.382], [10.873, 7.732, 15.396], [5.055, 7.336, 6.22], [0.596, 9.542, 9.951], [9.078, 7.529, 9.317], [6.1, 5.772, 9.871], [8.753, 2.447, 14.278], [9.579, 8.967, 9.832], [0.501, 3.825, 16.227], [1.452, 8.335, 6.478], [1.031, 9.946, 8.479], [2.278, 6.994, 10.139], [0.704, 2.401, 12.37], [5.306, 8.948, 5.996], [1.316, 2.487, 15.747], [5.307, 5.382, 12.412], [5.923, 6.235, 5.354], [10.247, 4.506, 8.664], [1.723, 9.815, 7.057], [6.281, 4.722, 5.926], [6.855, 5.044, 7.415], [4.933, 3.802, 5.998], [8.547, 2.899, 7.334], [9.44, 5.187, 6.261], [0.447, 2.175, 7.927], [0.943, 2.064, 6.357], [4.836, 10.209, 6.955], [8.428, 0.883, 14.431], [10.3, 6.092, 11.569], [9.547, 10.636, 15.297], [1.242, 9.526, 19.278], [1.091, 6.686, 24.586], [1.086, 9.128, 24.647], [9.84, 2.74, 24.224], [2.837, 6.735, 22.627], [4.586, 6.685, 24.584], [2.838, 1.488, 22.643], [2.837, 7.981, 24.216], [2.508, 1.292, 17.024], [2.728, 6.417, 14.518], [9.837, 9.46, 22.834], [7.819, 8.242, 15.323], [6.34, 2.74, 24.225], [4.618, 0.43, 20.924], [6.308, 1.684, 20.511], [8.339, 7.89, 20.613], [2.661, 6.759, 20.52], [6.334, 6.739, 22.626], [5.258, 8.51, 17.412], [1.09, 5.322, 23.109], [2.838, 4.206, 22.827], [8.088, 9.128, 24.649], [1.088, 3.884, 24.643], [1.041, 10.447, 17.31], [9.838, 7.984, 24.217], [4.702, 2.953, 20.202], [6.466, 0.398, 18.998], [8.013, 0.353, 21.085], [4.076, 3.41, 16.299], [2.786, 2.8, 18.466], [9.881, 6.533, 20.517], [4.588, 10.574, 23.125], [1.098, 0.211, 20.988], [9.84, 6.736, 22.63], [9.847, 1.511, 20.514], [8.089, 10.576, 23.127], [6.339, 4.21, 22.83], [8.089, 1.442, 24.602], [2.838, 2.737, 24.225], [1.088, 10.574, 23.126], [9.842, 4.206, 22.825], [8.091, 5.322, 23.106], [1.091, 1.44, 24.602], [4.586, 9.126, 24.645], [6.472, 6.703, 20.54], [4.589, 1.44, 24.6], [0.869, 7.948, 20.527], [4.596, 5.885, 20.92], [4.53, 0.757, 17.346], [0.935, 2.633, 20.392], [6.339, 9.464, 22.837], [8.092, 3.885, 24.64], [6.338, 1.492, 22.643], [6.337, 7.982, 24.216], [7.762, 5.356, 16.346], [7.843, 9.454, 19.523], [6.151, 3.614, 14.56], [4.588, 5.322, 23.108], [2.837, 9.46, 22.834], [8.055, 5.412, 20.983], [9.839, 1.486, 22.644], [3.075, 8.393, 19.307], [8.086, 6.687, 24.58], [6.412, 5.847, 18.643], [2.793, 1.853, 20.42], [1.122, 5.5, 21.016], [6.262, 3.193, 17.714], [4.587, 3.883, 24.641], [6.488, 7.164, 16.735], [2.044, 1.788, 13.694], [4.669, 9.744, 18.836], [3.635, 8.901, 12.956], [4.533, 5.899, 16.66], [3.172, 0.97, 12.305], [0.246, 7.241, 12.629], [9.547, 5.705, 18.742], [5.417, 1.883, 15.711], [4.404, 5.044, 14.339], [8.164, 4.318, 18.19], [8.189, 2.657, 19.904], [3.445, 1.107, 15.166], [5.832, 6.961, 14.71], [1.748, 8.353, 13.714], [1.306, 10.294, 13.934], [9.7, 10.355, 19.149], [5.955, 8.543, 19.991], [3.231, 3.537, 13.717], [2.8, 0.377, 19.042], [2.936, 5.742, 18.815], [2.761, 8.604, 15.957], [8.043, 8.37, 17.812], [9.802, 9.035, 16.581], [8.241, 0.286, 12.944], [4.399, 4.287, 18.285], [9.838, 3.345, 17.272], [7.07, 0.688, 15.315], [9.723, 4.762, 12.293], [2.324, 6.914, 16.776], [8.476, 4.489, 14.004]]}, "run_times": ["melt and quench of 2 cells with the learned potential PET-MAD, 64 runs (172 atoms): 2,159 to 5,336 s each on 4 vCPUs (AMD EPYC, Intel Xeon).", "r²SCAN relaxation, 128 runs (172 atoms): 265 to 5,356 s each on 16 vCPUs (AMD EPYC, Intel Xeon).", "HSE06 single point, 4 runs (172 atoms): 489 to 1,378 s each on 16 vCPUs (AMD EPYC, Intel Xeon)."]}